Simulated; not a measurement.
{"formula": "Hf2ON2", "space_group": "P1", "property": "relaxed structure and formation energy", "method": {"name": "r²SCAN", "program": "dft", "known_error": "On compounds other than oxides and halides in our tests, it missed measured formation enthalpies by 0.06 eV per atom and volumes by 1.6% on average. Its competing phases and elements may have used any of our builds. Put on one zero, their energies agreed within 0.13 meV per atom in nine of ten, but about one magnetic run in fifty ended in another state."}, "notes": ["A learned potential took the relaxation's first steps, and DFT finished it. No distortion of lower symmetry was looked for, except any that an order of spins or orbitals brings, so the crystal may be unstable against one.", "The values with spin–orbit coupling rest on a further run, with no atom moved. All the others leave it out.", "The hull is built from a list of measured and predicted phases of these elements, in the same method. Most of those were relaxed by a learned potential and then loosely by DFT, which in a few left the potential's cell as it was.", "In our tests the cohesive energies of 22 transition metals missed by 0.4 eV per atom on average, and a compound carries its elements' errors in proportion.", "A label such as Hf1 counts that element's sites, in the structure's order.", "The formation energy is relative to hcp Hf, O₂ molecules and N₂ molecules.", "The gap in r²SCAN is typically 20 to 30% too narrow, by our tests."], "values": {"formation_energy_eV_per_atom": -2.467, "energy_above_hull_meV_per_atom": 1, "cohesive_energy_eV_per_atom": 7.5, "band_gap_eV": 2.4, "gap_is_direct": false, "least_direct_gap_eV": 2.52, "density_g_per_cm3": 10.5, "volume_Å3_per_atom": 12.69, "magnetic_order": "none", "formation_energy_with_spin_orbit_eV_per_atom": -2.463, "band_gap_with_spin_orbit_eV": 2.38, "least_direct_gap_with_spin_orbit_eV": 2.52, "dimensions_of_bonding": 3, "is_polar": true, "nearest_neighbours_Å": {"Hf–N": 2.07, "Hf–O": 2.1}, "neighbours": {"Hf1, Hf4 and Hf11": "3 N at 2.07 to 2.20 Å and 3 O at 2.10 to 2.23 Å", "Hf2, Hf3, Hf10 and Hf15": "5 N at 2.11 to 2.26 Å and 1 O at 2.22 to 2.31 Å", "Hf5, Hf6, Hf7, Hf13, Hf14 and Hf16": "4 N at 2.07 to 2.20 Å and 2 O at 2.20 to 2.30 Å", "Hf8 and Hf12": "4 N at 2.09 to 2.26 Å and 2 O at 2.13 to 2.24 Å", "Hf9": "3 N (1 at 2.11, 1 at 2.15 and 1 at 2.21 Å) and 3 O (1 at 2.11 and 2 at 2.15 Å)", "O1, O2, O3, O4, O5, O6, O7 and O8": "4 Hf at 2.10 to 2.31 Å", "N1, N2, N3, N4, N7, N8, N9, N11, N12, N14 and N16": "4 Hf at 2.07 to 2.26 Å", "N5, N6, N10 and N15": "4 Hf at 2.07 to 2.22 Å", "N13": "4 Hf at 2.12 to 2.21 Å"}, "shortest_distances_of_other_pairs_Å": {"Hf–Hf": 3.18}, "lowest_mixture_of_other_formulas": [{"formula": "Hf3O3N2", "space_group": "Cmc2_1", "share_of_atoms": 0.533, "formation_energy_eV_per_atom": -2.988, "structure_is_from": "our own calculations"}, {"formula": "Hf3N4", "space_group": "Pnma", "share_of_atoms": 0.467, "formation_energy_eV_per_atom": -1.873, "structure_is_from": "the Materials Project"}], "energy_above_that_mixture_meV_per_atom": 1}, "structure": {"cell": {"a": 8.697, "b": 8.698, "c": 8.706, "alpha": 109.46, "beta": 109.44, "gamma": 109.44}, "sites": [["Hf", "1a", 0, 0, 0], ["Hf", "1a", 0.0024, 0.499, 0.4997], ["Hf", "1a", 0.046, 0.751, 0.2191], ["Hf", "1a", 0.2244, 0.9703, 0.6752], ["Hf", "1a", 0.2481, 0.7062, 0.9663], ["Hf", "1a", 0.2677, 0.233, 0.4878], ["Hf", "1a", 0.2856, 0.4671, 0.2504], ["Hf", "1a", 0.4765, 0.6824, 0.7277], ["Hf", "1a", 0.5059, 0.9309, 0.4324], ["Hf", "1a", 0.5115, 0.4409, 0.9394], ["Hf", "1a", 0.55, 0.2652, 0.2307], ["Hf", "1a", 0.7222, 0.9687, 0.1861], ["Hf", "1a", 0.758, 0.7123, 0.4596], ["Hf", "1a", 0.7695, 0.224, 0.9807], ["Hf", "1a", 0.7974, 0.478, 0.7624], ["Hf", "1a", 0.977, 0.1885, 0.7184], ["O", "1a", 0.2726, 0.7725, 0.7501], ["O", "1a", 0.2906, 0.1996, 0.2319], ["O", "1a", 0.4834, 0.1662, 0.934], ["O", "1a", 0.4826, 0.9946, 0.2104], ["O", "1a", 0.5342, 0.7387, 0.5207], ["O", "1a", 0.7101, 0.1833, 0.6989], ["O", "1a", 0.9864, 0.9847, 0.2427], ["O", "1a", 0.9951, 0.9436, 0.7436], ["N", "1a", 0.0218, 0.7576, 0.9603], ["N", "1a", 0.0308, 0.4467, 0.7323], ["N", "1a", 0.0325, 0.263, 0.0029], ["N", "1a", 0.2148, 0.4504, 0.4589], ["N", "1a", 0.2243, 0.2264, 0.7104], ["N", "1a", 0.2522, 0.677, 0.2006], ["N", "1a", 0.3097, 0.9976, 0.4844], ["N", "1a", 0.4955, 0.6884, 0.9836], ["N", "1a", 0.5168, 0.488, 0.1991], ["N", "1a", 0.5309, 0.4601, 0.698], ["N", "1a", 0.7259, 0.9446, 0.9208], ["N", "1a", 0.7415, 0.4806, 0.5045], ["N", "1a", 0.7696, 0.9604, 0.4373], ["N", "1a", 0.7922, 0.4895, 0.0181], ["N", "1a", 0.7971, 0.2505, 0.2408], ["N", "1a", 0.988, 0.7128, 0.4304]], "relaxed_in": "r²SCAN", "before_relaxation": {"source": "a calculated one from the Materials Project", "space_group": "P1", "cell": {"a": 8.668, "b": 8.668, "c": 8.674, "alpha": 109.45, "beta": 109.44, "gamma": 109.45}, "sites": [["Hf", "1a", 0, 0, 0], ["Hf", "1a", 0.0022, 0.4988, 0.4996], ["Hf", "1a", 0.046, 0.7509, 0.2189], ["Hf", "1a", 0.2239, 0.9697, 0.6751], ["Hf", "1a", 0.2484, 0.7064, 0.9662], ["Hf", "1a", 0.2674, 0.232, 0.487], ["Hf", "1a", 0.2857, 0.4668, 0.2503], ["Hf", "1a", 0.4759, 0.6816, 0.727], ["Hf", "1a", 0.5059, 0.9304, 0.432], ["Hf", "1a", 0.5111, 0.4402, 0.9389], ["Hf", "1a", 0.5498, 0.2647, 0.2301], ["Hf", "1a", 0.722, 0.9683, 0.1856], ["Hf", "1a", 0.7577, 0.712, 0.4599], ["Hf", "1a", 0.7688, 0.2234, 0.9799], ["Hf", "1a", 0.7975, 0.4775, 0.7622], ["Hf", "1a", 0.9767, 0.1881, 0.7183], ["O", "1a", 0.2722, 0.7719, 0.7494], ["O", "1a", 0.2905, 0.1995, 0.2313], ["O", "1a", 0.483, 0.1661, 0.9338], ["O", "1a", 0.4827, 0.9943, 0.21], ["O", "1a", 0.5336, 0.7378, 0.5201], ["O", "1a", 0.71, 0.1828, 0.6984], ["O", "1a", 0.9862, 0.9846, 0.2423], ["O", "1a", 0.9953, 0.9439, 0.7436], ["N", "1a", 0.022, 0.7577, 0.9603], ["N", "1a", 0.0308, 0.4465, 0.7323], ["N", "1a", 0.0321, 0.2627, 0.0027], ["N", "1a", 0.2146, 0.4497, 0.4586], ["N", "1a", 0.224, 0.2258, 0.7098], ["N", "1a", 0.2523, 0.6768, 0.2003], ["N", "1a", 0.3094, 0.997, 0.4838], ["N", "1a", 0.4952, 0.6879, 0.983], ["N", "1a", 0.517, 0.4878, 0.199], ["N", "1a", 0.5307, 0.4594, 0.6976], ["N", "1a", 0.7253, 0.9442, 0.9204], ["N", "1a", 0.7416, 0.4802, 0.5044], ["N", "1a", 0.7692, 0.9597, 0.4369], ["N", "1a", 0.7922, 0.489, 0.0177], ["N", "1a", 0.7969, 0.2502, 0.2403], ["N", "1a", 0.9877, 0.7127, 0.4302]]}}, "notes_on_the_results": {"notes": ["Through its 1 to 3 O and 3 to 5 N, each Hf shares edges with 6 Hf, and corners with 6 Hf (Hf–N/O–Hf 121 to 131°).", "Another structure of this formula, one from the Materials Project in space group P1 too, lies 3 meV per atom below the crystal, which counts as a tie, and has nearly the same volume.", "No moments survive from a start with parallel spins.", "The band gap is indirect, from a point near k = (0.29, 0.41, −0.32) to Γ. The least direct gap lies at Γ. Here k is in the reciprocal axes of the conventional cell."]}, "run_times": {"relaxation_and_ground_state": ["The learned potential PET-MAD, first guess at the structure, which DFT may not use (40 atoms): 26 s on 4 vCPUs (AMD EPYC).", "r²SCAN single point, 3 runs (40 atoms): from 17 s (18 k-points) to 76 s (96 k-points) on 16 vCPUs (AMD EPYC), summing to 2.3 min.", "r²SCAN relaxation (40 atoms, 3×3×3 k-mesh, 6 steps): 44 s on 16 vCPUs (AMD EPYC).", "r²SCAN single point with band energies, 3 runs (40 atoms, 3×3×3 k-mesh): from 37 s (bands at 19 k-points) to 1.8 min (bands at 134 k-points) on 16 vCPUs (AMD EPYC), summing to 3.1 min.", "r²SCAN+SOC single point with band energies (40 atoms, 18 k-points, bands at 14 k-points): 1.9 min on 16 vCPUs (AMD EPYC).", "Together these used 2.2 vCPU-hours."]}}